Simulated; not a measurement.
{"film": "Ni2Si", "face": "δ-Ni₂Si(100)", "precursor": "Ni(EtCp)2", "co_reactants": ["SiHCl3", "H2"], "abbreviations": {"EtCpH": "1-ethylcyclopentadiene, C7H10", "EtCp": "ethylcyclopentadienyl, C7H9"}, "about": "A calculated cycle of thermal atomic layer deposition (ALD), in growth on one face of the film itself, so it says nothing of nucleation on another material. Its values are calculated, and use a measurement only where they say so. The precursor and the process may never have been tried, and volatility wasn't calculated. * marks an adsorbed species, (g) a gas and (s) a solid. Formulas show which atoms are joined, and no multiple bonds.", "caveat": "In rev-vdW-DF2's tests of this slab with Cl, CO and an adatom, a finer k-mesh than the energies' moved an energy of adsorption by up to 0.007 eV (0.5%), a wider cell (where the site was the same) by 0.009 eV (0.7%), and more held layers by 0.07 eV (5.0%), where the percentages are of those energies' mean size. The film is taken to be this form of the crystal, though it may grow in another, or be amorphous.", "series": ["Thermal ALD on δ-Ni₂Si(100) with SiHCl3 and then H2, in which the metal's precursor changes", "Thermal ALD on δ-Ni₂Si(100) from Ni(EtCp)2, in which the co-reactant changes", "Thermal ALD from Ni(EtCp)2 and SiHCl3 and then H2, in which the film or its face changes"], "conditions": "Ni(EtCp)2 at 10 Pa for 2 s, then SiHCl3 at 100 Pa for 10 s, then H2 at 100 Pa for 10 s, each followed by 5 s in vacuum.", "method": {"slab": "The slab was cut from the crystal at rev-vdW-DF2's lattice (a = 5.016, b = 3.715, c = 7.040 Å), and is 6.9 Å thick, with its lowest 44% of atoms held and Ni outermost. In rev-vdW-DF2 it had the lowest surface energy, by only 1 to 3%, of 57 endings of 9 low-index faces that aren't polar, each in its smallest cell, at chemical potentials midway between those of the film's equilibria with its two neighbouring solids.", "dft": "Plane-wave PAW DFT in our DFT code. Each adsorbed fragment and each step was calculated alone on a slab about 11 to 14 Å wide. Learned potentials proposed poses and paths, and rev-vdW-DF2 gave the structures and the adsorbates' harmonic vibrations. r²SCAN+rVV10, optB88-vdW and RPBE are single points on those. optB88-vdW is close kin to rev-vdW-DF2, so their agreement shows little. RPBE has no dispersion, and can leave a molecule unbound on those structures, which acts as a false barrier to its landing, so its kinetics means little for bulky precursors.", "network": "The steps were listed by rule: the loss of each ligand, the scissions of small fragments, chosen transfers of H and of ligands, and the ways to volatile products. A step outside that list may be faster. A metal complex or silane that any of our cycles doses is taken only in the pose in which it lands, even where a step makes it on the face. Some have a form that is lower by 0.2 to about 2 eV, so such a step can be far too slow. A larger ligand breaks down only by the one or two routes that a rough search with the learned potential PET-MAD found easiest, and takes H in one order. That choice matters: for one Ru precursor, adding other cycles' carbon fragments cut the growth 7 to 600 times, and the precursor's own deposition thousands of times.", "rates": "Harmonic transition-state theory, on the adsorbates' own modes less a saddle's lowest, with those under 50 cm⁻¹ raised to that, and ideal gases with their full entropy. There's no tunnelling, and equivalent paths count once. Diffusion and a molecule's landing in its adsorbed state are assumed to have no barrier. An atom joins or leaves a solid, with no barrier, as a bare adatom. On a flat face a lone one usually lies well above the solid, so the last ligand may leave more easily at a real step or island. A metal atom can also do so with one of the face's O, as at a kink, and in a further run with one halogen. Either can give etching, which may or may not be real. Where DFT's layers of a compound film's own elements, or of Al or Zn, gather into islands, atoms also pass straight between those and the solids, which can speed etching as well as growth, though a step's values are a lone adatom's. Other atoms first have to leave theirs.", "simulation": "Our own mean-field rate equations, with 15 sites a nm² and nothing fitted to measurements, ran from the clean face for up to 100 cycles. Residues can go on building up for thousands, so even a growth that isn't marked as still changing may later fall, or stop. By-products never return, one with a metal, Si or B but no C or H leaves no faster than its vapour pressure in that functional allows (where it isn't also a reactant, and the calculated solids and 100 Pa of O2 can make it up; RPBE's is often many powers of ten above the others', and can give false etching), and the face keeps its structure. In a cycle, residues stay on top and block the face, and a solid that their chemical potentials favour is only noted. The precursor was also run by itself, on the steps that all its cycles on this face share, and once more with its metal's carbides, nitrides, oxides and phosphides free to grow and one atomic layer of the film within reach. Any carbon of its own can also become graphite, with no barrier, in a third such run, and in no other. In those three its own O, and its N except on a nitride, are crowded as its other fragments are. No other solid has a surface of its own, so the model can miss the growth of an oxide that ends a real window. The cycles ended sooner only where they repeated exactly, or were very slow to integrate. Any others are marked as still changing if their deposit varied by over 5% plus 0.005 atoms a nm² in the last 30, unless they swing. A swing's mean can depend on the time steps. The metal and each calculated compound of the film's two elements can grow, with no barrier to nucleation or to mixing, though a bare metal atom reaches a compound only through its pure solid, and one atomic layer of the earlier film can react in each cycle, or in the whole of a reactant's run by itself. Many windows rest on that depth. Si or B that nothing takes up stays adsorbed, so its dose limits itself by assumption. Bare foreign adatoms that are under 1e-20 a site name no solid, unless the face also holds islands of them, or bare carbon chains.", "crowding": "A fragment's binding weakens as in DFT's layers of it, or of one with the same two or more atoms other than H, and steeply beyond the densest, which a small cell can make too sharp for a large ligand. Any other, and NH3, is raised by the layer's spreading pressure times its van der Waals footprint, and if it's volatile by at most its binding. Any attraction in DFT's layers is left out, unless single atoms gather into islands. A gas with a calculated vapour pressure counts as volatile above 1e-4 Pa, a sharp switch that can itself start or stop the growth. Only this cycle's own layers lend their curves, so another cycle on this face may crowd the same fragment differently. A molecule that may lie on top of the layer takes almost no room, so one that evaporates slowly can pile up past a layer. A metal complex's saddle is raised as its reactants are, and any other by the mean of its two sides. There are no hydrogen bonds between unlike species, so NH3 and H2O are hindered too much. In 5678 of our rev-vdW-DF2 calculations of a fragment or a saddle in a layer of another, made after this rule was chosen, the mean rise was 0.52 eV, and 0.80 eV by this rule, whose mean error was 0.50 eV (77% of the rises' mean size). 40% of those layers were of O, CO, Cl or F, and 75% on pure metals. A full layer can jam, since a step's products need their whole size in it, which can give a false lack of growth. Growth can be very sensitive to those sizes: making one residue 7% smaller cut one cycle's a hundredfold, and giving fragments that differ only in H their own sizes, in place of one, moved some onsets by over 200 K, in several functionals alike. The model also assumes that H crowds only H, that bare metal atoms crowd only each other, that a co-reactant's own O, N, halogen, Si, B, Al or Zn species crowd only each other (but for O beside a halide or oxide precursor), and that all the rest crowd each other. In DFT's layers those groups do crowd each other. The assumption stands in for a real layer's defects and for reactions on top of it, so the groups' amounts can add up to more than a real face holds. One further run has a single group. Where a layer was calculated in two cells, and its lone fragment binds more strongly in the wider one than in the narrower, that gain is left out, as is any smaller repulsion."}, "checks_against_measurements": ["This model missed our pass mark against published processes (70% of each outcome right, and temperatures within 50 K, better than guessing their median and 75% in order). So did an earlier version, whose cases guided its changes. It ran at its own doses, on flat faces, and is fitted to no case, but wasn't built blind to any. Growth counted, self-limited or not, at any temperature that the paper tried, unless one foreign solid stayed favoured. The figures are rev-vdW-DF2's. Its new cases are too few for a pass. Of 6 processes that grew the metal, it grew it in 3, but all of those are just old cases with one more dose. In 6 that grew an oxide or a nitride, it grew no metal, but nothing else either. For 7 precursors, its temperatures of decomposition were a mean 219 K from the published ones (42% of the absolute temperature; +162 K with its sign), or 120 K (23%; +40 K) if their carbon can become graphite, against 85 K for guessing their median. Many of the published ones are only upper bounds, and one is disputed. On the old cases, which are no test of the changes, it grew the metal in 19 of the 24 that did (RPBE in 4, and rev-vdW-DF2 in 2 if every adsorbate crowds every other), and wrongly in 3 of the 11 that didn't. It was off by 78 K (16%; +58 K) in 18 lowest reported temperatures of growth, against 47 K for guessing, and by 267 K (50%; +255 K) in 8 of decomposition, or 126 K (24%; +37 K) with graphite, against 86 K. Temperatures outside 50 to 650 °C count as those ends, and without graphite 9 of the 15 precursors didn't decompose below 650 °C. Most of the processes that grew the metal burn the ligands of Ru, Rh or Ir, and none confirms the model's growth from a chloride, or of a silicide or an aluminide.", "Against the tabulated enthalpies of 26 whole reactions of 12 precursors (halides, carbonyls and RuO₄), for each molecule of precursor, the mean absolute error was 1.57 eV (47% of the mean size) in rev-vdW-DF2, 1.59 (47%) in r²SCAN+rVV10, 1.94 (57%) in optB88-vdW and 1.76 (52%) in RPBE. Every one was too far uphill in every method, so the methods' spread doesn't show this error. VASP repeated three of them in all but RPBE, and was a further 0.05 to 0.36 eV uphill (2% to 13% of the error). In rev-vdW-DF2, 93 differences between them of over 0.3 eV (5.1 on average) were 15% off, and 95% had the right sign. So rev-vdW-DF2 missed our pass mark (0.5 eV and 15%). For 3 that burn two precursors' ligands, the mean absolute error was 5.53 eV (8.9% of the mean size) in rev-vdW-DF2, 4.46 (7.1%) in r²SCAN+rVV10, 5.67 (9.1%) in optB88-vdW and 4.88 (7.8%) in RPBE. So rev-vdW-DF2 missed our pass mark (the same).", "Against 15 barriers of small molecules on Ru, Rh, Ir and NiAl, derived from measurements (three are those of functionals that match molecular beams, one of them RPBE), the mean absolute error was 0.41 eV (46% of the mean size) in rev-vdW-DF2, 0.50 (55%) in r²SCAN+rVV10, 0.35 (39%) in optB88-vdW and 0.16 (18%) in RPBE. On average rev-vdW-DF2 put the 7 from the gas 0.56 eV (77%) too low, the 5 splittings on the surface 0.29 eV (31%) too low and the 3 recombinations 0.28 eV (22%) too high. In rev-vdW-DF2, 29 differences between them of over 0.2 eV (0.87 on average) were 58% off, and 86% had the right sign. So rev-vdW-DF2 missed our pass mark (0.2 eV and 25%, with differences under 50% off and 85% right in sign). RPBE met it. Trends between faces are barely tested. No measured case had a halogen, a precursor or a large ligand, or was on Mo or a silicide.", "Against 9 binding energies of H, O and small molecules on Ru, Rh and Ir, derived from measurements, the mean absolute error was 0.33 eV (29% of the mean size) in rev-vdW-DF2, 0.49 (43%) in r²SCAN+rVV10, 0.33 (29%) in optB88-vdW and 0.29 (25%) in RPBE. In rev-vdW-DF2, all of them were too strong. RPBE's error is mostly that of NH₃ and two alkanes, which it binds too weakly or not at all. In rev-vdW-DF2, 7 differences between them of over 0.2 eV (0.61 on average) were 25% off, and 100% had the right sign. So rev-vdW-DF2 missed our pass mark (0.2 eV and 25%, with differences under 50% off and 85% right in sign). Trends between faces are barely tested. No measured case had a halogen, a precursor or a large ligand, or was on Mo or a compound."], "this_network": {"fragments": 77, "steps": {"with a saddle": 99, "with an estimated top": 3, "dropped, since a fragment of theirs falls apart by itself": 1}, "layers": 13}, "how_steps_are_given": "Each functional's list is the reaction energy and the barrier (electronic, in eV), and log10 of the rate constant per second at 200, 300 and 400 °C. All are for the bare face, and count from reactants that lie apart, so crowding changes them. A rate is the constant times each reactant's coverage, and a landing's is for one site at its dose's pressure. The bonds and the prefactor are rev-vdW-DF2's, and the prefactor goes with the electronic barrier at 300 °C. The lists of fastest steps rank only scissions, chosen transfers and desorption, and not additions or most other reverse steps, which may be faster.", "cycle": {"simulation": "rev-vdW-DF2's at 125 °C", "outcome": "self-limited growth", "its last cycle's balance for each Ni atom, to two figures, without traces but with side reactions, which an endless supply of gas can make huge": "Ni(EtCp)2(g) + 1.7 SiHCl3(g) + 0.17 H2(g) → 0.019 Ni3Si2(s) + 0.45 Ni2Si(s) + 0.052 NiSi(s) + 1.7 EtCpH(g) + 0.22 cyclo[C(CHCH3)CHCHCHCH](g) + 0.052 cyclo[C(CCH2)CHCHCHCH](g) + 1.1 SiCl4(g) + 0.084 SiCl2(g) + 0.64 HCl(g)", "doubt": "For its gases to leave at 125 °C, the model's crowding has to weaken their binding: cyclo[C(CHCH3)CHCHCHCH]'s by at least 1.1 eV. On a real face they may stay, or react in another way.", "route": "One closed route along that cycle's net flows, for one unit of Ni2Si. Others run beside it, so its net reaction needn't be the balance. On balance this route takes up no H2.", "net": {"reaction": "2 Ni(EtCp)2(g) + 4 SiHCl3(g) → Ni2Si(s) + 4 EtCpH(g) + 3 SiCl4(g)", "electronic energy, and free energy at 200, 300 and 400 °C with each gas at 1 bar, in eV": {"rev-vdW-DF2": [-3.44, -3.71, -3.8, -3.89], "r²SCAN+rVV10": [-2.76, -3.04, -3.13, -3.22], "optB88-vdW": [-3.16, -3.43, -3.52, -3.62], "RPBE": [-3.46, -3.74, -3.83, -3.92]}, "agreement": "The functionals agree on the sign at 300 °C, where they differ by up to 0.70 eV, or 20% of its mean size.", "by_other_methods": {"about": "Enthalpy at 298 K, partly from measurement. The gases and the solid's free atoms are in each method, in Gaussians, with rev-vdW-DF2's vibrations. The atoms condense by their elements' measured enthalpies of sublimation (CRC Handbook, 2000), and a compound forms from its elements in rev-vdW-DF2. It has no spin–orbit coupling, whose lowering of a heavy atom would put deposition further downhill. No rate or simulation uses it. Against the tabulated enthalpies of 12 reductions of gaseous halides and oxides by H₂, the mean absolute error was 0.46 eV (20% of the mean size) in ωB97M-V, 0.55 (23%) in ωB97M(2) and 0.35 (15%) in CCSD(T). So ωB97M-V missed our pass mark (0.5 eV and 15%). On the 26 reactions by which the slabs' methods were checked, the mean absolute error was 0.72 eV (21% of the mean size) in ωB97M-V, 0.85 (25%) in ωB97M(2) and 0.32 (9.4%) in CCSD(T). On the 3 that burn ligands, the mean absolute error was 1.68 eV (2.7% of the mean size) in ωB97M-V, 1.68 (2.7%) in ωB97M(2) and 0.32 (2.1%) in CCSD(T) (on the 1 that gave a value). No scored case had Rh or Ir. The double hybrid ωB97M(2) can break down on Ni and Co complexes: it gives 4.0 eV for Ni(CO)4 → Ni + 4 CO, over twice CCSD(T)'s 1.9. No scored case had Co.", "enthalpy_at_25_°C_eV": {"ωB97M-V": -3.21, "ωB97M(2)": -1.27}}}, "doses": [{"dose": "Ni(EtCp)2", "sum": "2 Ni(EtCp)2(g) + Si* → Ni2Si(s) + 4 cyclo[C(CHCH2)CHCHCHCH]* + 4 H2(g)", "steps": [{"step": "Ni(EtCp)2(g) → Ni(EtCp)2*", "times": "2", "rev-vdW-DF2": [-2.1, 0.0, 3.7, 3.7, 3.6], "r²SCAN+rVV10": [-2.01, 0.0, 3.7, 3.7, 3.6], "optB88-vdW": [-2.1, 0.0, 3.7, 3.7, 3.6], "RPBE": [-0.35, 0.0, 0.2, -0.3, -0.6]}, {"step": "Ni(EtCp)2* → Ni(cyclo[C(CHCH3)CHCHCHCH])(EtCp)* + H*", "times": "2", "rev-vdW-DF2": [-2.4, 0.61, 7.2, 8.1, 8.8], "r²SCAN+rVV10": [-2.62, 0.62, 7.2, 8.1, 8.8], "optB88-vdW": [-2.1, 0.68, 6.5, 7.6, 8.3], "RPBE": [-1.24, 0.57, 7.6, 8.5, 9.1], "bonds_at_the_saddle": "C–H 1.54 Å", "log10_prefactor": 13.5}, {"step": "Ni(cyclo[C(CHCH3)CHCHCHCH])(EtCp)* → Ni(EtCp)* + cyclo[C(CHCH3)CHCHCHCH]*", "times": "2", "rev-vdW-DF2": [-0.22, 7.1, 8.1, 8.8], "r²SCAN+rVV10": [-0.23, 0.54, 7.2, 8.2, 8.8], "optB88-vdW": [-0.23, 0.56, 7.0, 8.0, 8.7], "RPBE": [-0.38, 0.69, 5.6, 6.8, 7.7], "bonds_at_the_saddle": "Ni–C 2.34 Å", "log10_prefactor": 12.9}, {"step": "Ni(EtCp)* → Ni(cyclo[C(CHCH3)CHCHCHCH])* + H*", "times": "2", "rev-vdW-DF2": [-0.26, 0.24, 11.2, 11.5, 11.7], "r²SCAN+rVV10": [-0.21, 0.28, 10.7, 11.1, 11.4], "optB88-vdW": [-0.26, 0.27, 10.8, 11.2, 11.5], "RPBE": [-0.14, 0.32, 10.2, 10.7, 11.0], "bonds_at_the_saddle": "C–H 1.55 Å", "log10_prefactor": 13.5}, {"step": "Ni(cyclo[C(CHCH3)CHCHCHCH])* → Ni* + cyclo[C(CHCH3)CHCHCHCH]*", "times": "2", "rev-vdW-DF2": [0.54, 0.96, 3.2, 4.9, 6.2], "r²SCAN+rVV10": [0.65, 1.02, 2.5, 4.4, 5.7], "optB88-vdW": [0.52, 0.91, 3.7, 5.4, 6.6], "RPBE": [0.48, 0.91, 3.8, 5.4, 6.6], "bonds_at_the_saddle": "Ni–C 2.69 Å", "log10_prefactor": 13.4}, {"step": "cyclo[C(CHCH3)CHCHCHCH]* → cyclo[C(CHCH2)CHCHCHCH]* + H*", "times": "4", "rev-vdW-DF2": [0.17, 0.73, 6.0, 7.1, 8.0], "r²SCAN+rVV10": [0.15, 0.69, 6.4, 7.5, 8.3], "optB88-vdW": [0.19, 0.78, 5.4, 6.7, 7.6], "RPBE": [0.21, 0.81, 5.1, 6.4, 7.4], "bonds_at_the_saddle": "C–H 1.63 Å", "log10_prefactor": 13.6}, {"step": "2 H* → H2*", "times": "4", "rev-vdW-DF2": [-0.04, 0.4, 9.3, 10.1, 10.7], "r²SCAN+rVV10": [-0.05, 0.37, 9.7, 10.4, 10.9], "optB88-vdW": [-0.09, 0.4, 9.4, 10.2, 10.7], "RPBE": [-0.01, 0.47, 8.7, 9.6, 10.2], "bonds_at_the_saddle": "H–H 1.59 Å", "log10_prefactor": 13.7}, {"step": "H2* → H2(g)", "times": "4", "rev-vdW-DF2": [0.58, 0.58, 9.0, 9.9, 10.6], "r²SCAN+rVV10": [0.73, 0.73, 7.4, 8.6, 9.5], "optB88-vdW": [0.52, 0.52, 9.7, 10.5, 11.1], "RPBE": [0.37, 0.37, 11.2, 11.7, 12.1], "log10_prefactor": 15.0}, {"step": "Ni* → Ni(s)", "times": "2", "reaction_energy_eV": {"rev-vdW-DF2": -0.06, "r²SCAN+rVV10": -0.2, "optB88-vdW": -0.02, "RPBE": 0.08}}, {"step": "1/2 Ni(s) + Si* → 1/2 NiSi2(s)", "times": "4", "reaction_energy_eV": {"rev-vdW-DF2": -0.05, "r²SCAN+rVV10": -0.16, "optB88-vdW": -0.03, "RPBE": 0.04}}, {"step": "2/3 NiSi2(s) → 1/3 Ni2Si(s) + Si*", "times": "3", "reaction_energy_eV": {"rev-vdW-DF2": -0.32, "r²SCAN+rVV10": -0.2, "optB88-vdW": -0.32, "RPBE": -0.39}}]}, {"dose": "SiHCl3", "sum": "Ni2Si(s) + 4 SiHCl3(g) → 2 NiSi(s) + 3 SiCl4(g) + 2 H2(g)", "steps": [{"step": "SiHCl3(g) → SiHCl3*", "times": "4", "rev-vdW-DF2": [-1.57, 0.0, 4.8, 4.8, 4.8], "r²SCAN+rVV10": [-1.81, 0.0, 4.8, 4.8, 4.8], "optB88-vdW": [-1.52, 0.0, 4.8, 4.8, 4.8], "RPBE": [-0.62, 0.0, 4.8, 4.8, 4.8]}, {"step": "SiHCl3* → SiCl3* + H*, with no saddle by assumption", "times": "4", "note": "Many starts of SiHCl3* fell apart as they relaxed on the learned potential PET-MAD, so the simulation lets it split and rejoin with no saddle, beside any path that has one. DFT didn't test that.", "reaction_energy_eV": {"rev-vdW-DF2": -0.25, "r²SCAN+rVV10": -0.22, "optB88-vdW": -0.24, "RPBE": -0.23}}, {"step": "SiCl3* → SiCl2* + Cl*", "rev-vdW-DF2": [-0.22, 0.22, 10.3, 10.7, 10.9], "r²SCAN+rVV10": [-0.31, 0.11, 11.4, 11.6, 11.7], "optB88-vdW": [-0.08, 0.37, 8.7, 9.3, 9.8], "RPBE": [-0.03, 0.39, 8.4, 9.1, 9.6], "bonds_at_the_saddle": "Si–Cl 2.92 Å", "log10_prefactor": 12.6}, {"step": "SiCl2* → SiCl* + Cl*", "rev-vdW-DF2": [-0.13, 0.1, 11.6, 11.8, 11.9], "r²SCAN+rVV10": [-0.01, 0.17, 10.9, 11.2, 11.4], "optB88-vdW": [-0.16, 0.09, 11.8, 11.9, 12.0], "RPBE": [-0.35, 0.09, 11.7, 11.9, 12.0], "bonds_at_the_saddle": "Si–Cl 2.75 Å", "log10_prefactor": 12.7}, {"step": "SiCl* → Cl* + Si*", "rev-vdW-DF2": [-0.21, 0.32, 8.9, 9.5, 9.9], "r²SCAN+rVV10": [-0.26, 0.32, 9.0, 9.6, 10.0], "optB88-vdW": [-0.17, 0.35, 8.6, 9.2, 9.7], "RPBE": [0.03, 0.52, 6.8, 7.8, 8.4], "bonds_at_the_saddle": "Si–Cl 2.28 Å", "log10_prefactor": 12.3}, {"step": "SiCl3* + Cl* → SiCl4*", "times": "3", "rev-vdW-DF2": [1.15, 1.55, -4.1, -1.2, 0.8], "r²SCAN+rVV10": [1.18, 1.62, -4.9, -1.9, 0.2], "optB88-vdW": [1.1, 1.54, -4.0, -1.1, 0.9], "RPBE": [1.02, 1.52, -3.9, -1.0, 1.0], "bonds_at_the_saddle": "Si–Cl 2.08 Å", "log10_prefactor": 12.4}, {"step": "SiCl4* → SiCl4(g)", "times": "3", "rev-vdW-DF2": [0.95, 0.95, 6.8, 8.4, 9.4], "r²SCAN+rVV10": [1.14, 1.14, 4.7, 6.6, 8.0], "optB88-vdW": [0.99, 0.99, 6.4, 8.0, 9.1], "RPBE": [-0.09, 0.0, 13.0, 13.1, 13.1], "log10_prefactor": 16.7}, {"step": "2 H* → H2*", "times": "2", "values": "as above"}, {"step": "H2* → H2(g)", "times": "2", "values": "as above"}, {"step": "Ni2Si(s) + Si* → 2 NiSi(s)", "reaction_energy_eV": {"rev-vdW-DF2": 0.07, "r²SCAN+rVV10": 0.05, "optB88-vdW": 0.05, "RPBE": 0.2}}]}, {"dose": "H2", "sum": "2 NiSi(s) + 4 cyclo[C(CHCH2)CHCHCHCH]* + 6 H2(g) → Ni2Si(s) + 4 EtCpH(g) + Si*", "steps": [{"step": "H2(g) → H2*", "times": "6", "rev-vdW-DF2": [-0.58, 0.0, 5.8, 5.7, 5.7], "r²SCAN+rVV10": [-0.73, 0.0, 5.8, 5.7, 5.7], "optB88-vdW": [-0.52, 0.0, 5.8, 5.7, 5.7], "RPBE": [-0.37, 0.0, 5.8, 5.7, 5.7]}, {"step": "2 NiSi(s) → Ni2Si(s) + Si*", "reaction_energy_eV": {"rev-vdW-DF2": -0.07, "r²SCAN+rVV10": -0.05, "optB88-vdW": -0.05, "RPBE": -0.2}}, {"step": "H2* → 2 H*", "times": "6", "rev-vdW-DF2": [0.04, 0.44, 9.3, 10.0, 10.5], "r²SCAN+rVV10": [0.05, 0.41, 9.6, 10.2, 10.7], "optB88-vdW": [0.09, 0.48, 8.9, 9.6, 10.2], "RPBE": [0.01, 0.48, 8.9, 9.7, 10.2], "bonds_at_the_saddle": "H–H 1.59 Å", "log10_prefactor": 13.9}, {"step": "cyclo[C(CHCH2)CHCHCHCH]* + H* → cyclo[C(CHCH3)CHCHCHCH]*", "times": "4", "rev-vdW-DF2": [-0.17, 0.56, 6.7, 7.7, 8.5], "r²SCAN+rVV10": [-0.15, 0.53, 7.0, 8.0, 8.7], "optB88-vdW": [-0.19, 0.59, 6.3, 7.4, 8.2], "RPBE": [-0.21, 0.6, 6.3, 7.4, 8.2], "bonds_at_the_saddle": "C–H 1.63 Å", "log10_prefactor": 12.7}, {"step": "cyclo[C(CHCH3)CHCHCHCH]* + H* → (EtCp)*", "times": "4", "rev-vdW-DF2": [0.07, 0.62, 6.2, 7.4, 8.3], "r²SCAN+rVV10": [0.08, 0.62, 6.2, 7.4, 8.2], "optB88-vdW": [-0.04, 0.63, 6.1, 7.3, 8.2], "RPBE": [-0.12, 0.65, 5.9, 7.2, 8.0], "bonds_at_the_saddle": "C–H 1.67 Å", "log10_prefactor": 12.9}, {"step": "(EtCp)* + H* → EtCpH*", "times": "4", "rev-vdW-DF2": [-0.24, 0.59, 6.7, 7.8, 8.6], "r²SCAN+rVV10": [-0.22, 0.58, 6.9, 7.9, 8.7], "optB88-vdW": [-0.29, 0.62, 6.4, 7.6, 8.4], "RPBE": [-0.23, 0.62, 6.5, 7.6, 8.4], "bonds_at_the_saddle": "C–H 1.43 Å", "log10_prefactor": 13.0}, {"step": "EtCpH* → EtCpH(g)", "times": "4", "rev-vdW-DF2": [2.24, 2.24, -4.5, -0.5, 2.3], "r²SCAN+rVV10": [2.5, 2.5, -7.2, -2.7, 0.4], "optB88-vdW": [2.19, 2.19, -4.0, -0.1, 2.7], "RPBE": [0.75, 0.75, 11.3, 12.6, 13.1], "log10_prefactor": 19.2}]}]}, "competing_reactions": {"fastest_steps_of_each_reactant_and_ligand": {"Ni(EtCp)2*": [{"step": "Ni(EtCp)2* → Ni(cyclo[C(CHCH3)CHCHCHCH])(EtCp)* + H*", "values": "as above"}, {"step": "Ni(EtCp)2* → Ni(EtCp)* + (EtCp)*", "note": "Its top isn't a converged saddle, but is held where a learned potential's was.", "rev-vdW-DF2": [-2.55, 0.74, 5.6, 6.7, 7.5], "r²SCAN+rVV10": [-2.76, 0.74, 5.5, 6.6, 7.5], "optB88-vdW": [-2.36, 0.83, 4.7, 5.9, 6.8], "RPBE": [-1.74, 1.31, -0.5, 1.6, 3.2], "log10_prefactor": 13.2}, {"step": "Ni(EtCp)2* + H* → Ni(EtCp)* + EtCpH*", "note": "Its top isn't a converged saddle, but is held where a learned potential's was.", "rev-vdW-DF2": [-2.79, 3.0, 4.7, 5.9], "r²SCAN+rVV10": [-2.98, 0.92, 3.5, 5.1, 6.2], "optB88-vdW": [-2.66, 1.03, 2.3, 4.1, 5.4], "RPBE": [-1.97, 1.28, -0.3, 1.9, 3.5], "log10_prefactor": 13.2}, {"step": "Ni(EtCp)2* → Ni(EtCp)2(g)", "rev-vdW-DF2": [2.1, 2.1, -2.2, 1.6, 4.2], "r²SCAN+rVV10": [2.01, 2.01, -1.2, 2.4, 5.0], "optB88-vdW": [2.1, 2.1, -2.1, 1.6, 4.3], "RPBE": [0.35, 0.35, 13.0, 13.1, 13.1], "log10_prefactor": 20.1}], "SiHCl3*": [{"step": "SiHCl3* → SiCl3* + H*", "rev-vdW-DF2": [-0.25, 0.04, 12.9, 13.0, 13.0], "r²SCAN+rVV10": [-0.22, 0.06, 12.7, 12.8, 12.9], "optB88-vdW": [-0.24, 0.03, 13.0, 13.0, 13.0], "RPBE": [-0.23, 0.06, 12.6, 12.7, 12.8], "bonds_at_the_saddle": "Si–H 2.23 Å", "log10_prefactor": 13.3}, {"step": "SiHCl3* → SiHCl2* + Cl*", "rev-vdW-DF2": [-0.68, 0.26, 9.6, 10.1, 10.4], "r²SCAN+rVV10": [-0.83, 0.28, 9.4, 9.9, 10.3], "optB88-vdW": [-0.53, 0.28, 9.4, 9.9, 10.3], "RPBE": [-0.44, 0.3, 9.2, 9.7, 10.1], "bonds_at_the_saddle": "Si–Cl 2.37 Å", "log10_prefactor": 12.4}, {"step": "SiHCl3* → SiHCl3(g)", "rev-vdW-DF2": [1.57, 1.57, 0.3, 3.1, 5.0], "r²SCAN+rVV10": [1.81, 1.81, -2.3, 1.0, 3.2], "optB88-vdW": [1.52, 1.52, 0.9, 3.6, 5.4], "RPBE": [0.62, 0.62, 10.4, 11.4, 12.1], "log10_prefactor": 16.9}], "H2*": [{"step": "H2* → 2 H*", "values": "as above"}, {"step": "H2* → H2(g)", "values": "as above"}], "(EtCp)*": [{"step": "(EtCp)* → cyclo[C(CHCH3)CHCHCHCH]* + H*", "rev-vdW-DF2": [-0.07, 8.4, 9.2, 9.7], "r²SCAN+rVV10": [-0.08, 0.54, 8.5, 9.3, 9.8], "optB88-vdW": [0.04, 0.67, 7.2, 8.2, 8.9], "RPBE": [0.12, 0.76, 6.1, 7.3, 8.1], "bonds_at_the_saddle": "C–H 1.67 Å", "log10_prefactor": 14.0}]}, "the_precursor_alone": {"about": "One dose and purge of the precursor on the clean face at 400 °C, in rev-vdW-DF2's simulation.", "gases_given_off_less_taken_up_per_nm2": {"H2(g)": 210, "cyclo[C(CCH2)CHCHCHCH](g)": 140, "Ni(EtCp)2(g)": -71, "cyclo[C(CHCH3)CHCHCHCH](g)": 2.8, "C2H2(g)": 0.036, "CH3CCH(g)": 0.0056}, "left_on_each_nm2": {"Ni*": 3.9, "cyclo[C(C)CHCHCHCH]*": 2.5, "CHCC*": 0.48, "C2*": 0.24, "CHCHC*": 0.087}, "one_of_its_routes": "Ni(EtCp)2(g) → Ni(s) + 2 cyclo[C(CCH2)CHCHCHCH](g) + 3 H2(g)", "steps": [{"step": "Ni(EtCp)2(g) → Ni(EtCp)2*", "values": "as above"}, {"step": "Ni(EtCp)2* → Ni(cyclo[C(CHCH3)CHCHCHCH])(EtCp)* + H*", "values": "as above"}, {"step": "Ni(cyclo[C(CHCH3)CHCHCHCH])(EtCp)* → Ni(EtCp)* + cyclo[C(CHCH3)CHCHCHCH]*", "values": "as above"}, {"step": "Ni(EtCp)* → Ni(cyclo[C(CHCH3)CHCHCHCH])* + H*", "values": "as above"}, {"step": "Ni(cyclo[C(CHCH3)CHCHCHCH])* → Ni* + cyclo[C(CHCH3)CHCHCHCH]*", "values": "as above"}, {"step": "cyclo[C(CHCH3)CHCHCHCH]* → cyclo[C(CHCH2)CHCHCHCH]* + H*", "times": "2", "values": "as above"}, {"step": "cyclo[C(CHCH2)CHCHCHCH]* → cyclo[C(CCH2)CHCHCHCH]* + H*", "times": "2", "rev-vdW-DF2": [0.89, 1.1, 2.6, 4.4, 5.7], "r²SCAN+rVV10": [0.88, 1.1, 2.6, 4.4, 5.7], "optB88-vdW": [1.02, 1.2, 1.5, 3.5, 4.9], "RPBE": [0.99, 1.29, 0.6, 2.7, 4.3], "bonds_at_the_saddle": "C–H 1.96 Å", "log10_prefactor": 14.0}, {"step": "cyclo[C(CCH2)CHCHCHCH]* → cyclo[C(CCH2)CHCHCHCH](g)", "times": "2", "rev-vdW-DF2": [3.0, 3.0, -12.3, -6.8, -3.0], "r²SCAN+rVV10": [3.34, 3.34, -15.9, -9.8, -5.6], "optB88-vdW": [2.8, 2.8, -10.2, -5.1, -1.6], "RPBE": [1.36, 1.36, 5.2, 7.6, 9.3], "log10_prefactor": 19.5}, {"step": "2 H* → H2*", "times": "3", "values": "as above"}, {"step": "H2* → H2(g)", "times": "3", "values": "as above"}, {"step": "Ni* → Ni(s)", "values": "as above"}]}, "by_thermodynamics": {"about": "Each reactant's most favourable overall reaction by itself or with the film, whatever its rate, among the calculated solids and this network's gases, by rev-vdW-DF2's free energy at 300 °C.", "Ni(EtCp)2": {"reaction": "12/7 Ni2Si(s) + Ni(EtCp)2(g) → 1/7 Ni31Si12(s) + 19/2 C(s) + 9/2 CH4(g)", "electronic energy, and free energy at 200, 300 and 400 °C with each gas at 1 bar, in eV": {"rev-vdW-DF2": [-5.95, -8.02, -8.39, -8.75], "r²SCAN+rVV10": [-5.75, -7.82, -8.19, -8.55], "optB88-vdW": [-6.09, -8.16, -8.53, -8.89], "RPBE": [-5.02, -7.09, -7.47, -7.82]}, "agreement": "The functionals agree on the sign at 300 °C, where they differ by up to 1.06 eV, or 13% of its mean size."}, "SiHCl3": {"reaction": "1/4 Ni2Si(s) + SiHCl3(g) → 1/2 NiSi(s) + 3/4 SiCl4(g) + 1/2 H2(g)", "electronic energy, and free energy at 200, 300 and 400 °C with each gas at 1 bar, in eV": {"rev-vdW-DF2": [-0.1, -0.16, -0.17, -0.18], "r²SCAN+rVV10": [-0.08, -0.15, -0.16, -0.17], "optB88-vdW": [-0.07, -0.13, -0.14, -0.15], "RPBE": [0.0, -0.07, -0.07, -0.08]}, "agreement": "The functionals agree on the sign at 300 °C, where they differ by up to 0.10 eV, or 74% of its mean size."}, "H2": "none"}, "decomposition_in_the_gas": {"method": "Single points in Gaussian bases in our DFT code, on PBE0-D3(BJ) structures, for the single steps that a search with the learned potential OrbMol-v2 found likeliest. Saddles have transition-state theory's rates, and bonds that break without one a ceiling, from rejoining at every collision. The rates are for 10 Pa of the vapour in 100 Pa of N2, and are forward ones alone, so less is lost where the products rejoin. Surfaces, chains and routes of several steps aren't counted, and can be far faster. Against 5 measured rates of silanes' and aluminium alkyls' eliminations at high pressure, the rates were off by a mean factor of 18.1 in ωB97M-V, 19.8 in PBE0-D3(BJ) and 86.0 in r²SCAN-D4. As free-energy barriers, in ωB97M-V, 8 differences between them of over 0.2 eV (0.68 on average) were 29% off, and 100% had the right sign. So ωB97M-V missed our pass mark (tenfold, with differences under 50% off and 85% right in sign). No transition metal's rate was checked, nor the slowing at low pressure. These rates aren't in the simulation.", "Ni(EtCp)2": {"fastest_at_400_°C": "Ni(EtCp)2 → NiH(EtCp) + cyclo[C(CHCH3)CHCHCHCH]", "log10 of a ceiling on the calculated channels' forward rate per second at 200, 300 and 400 °C": {"ωB97M-V": [-12.8, -8.1, -4.6], "PBE0-D3(BJ)": [-11.4, -7.0, -3.7], "r²SCAN-D4": [-8.5, -4.0, -0.8], "ωB97M(2)": [-11.2, -6.0, -2.4]}}, "SiHCl3": {"fastest_at_400_°C": "SiHCl3 → SiCl2 + HCl", "log10 of the calculated channels' forward rate per second at 200, 300 and 400 °C": {"ωB97M-V": [-18.0, -12.5, -8.6], "PBE0-D3(BJ)": [-16.2, -11.0, -7.4], "r²SCAN-D4": [-15.6, -10.5, -7.0], "ωB97M(2)": [-18.8, -13.1, -9.2], "CCSD(T)": [-18.4, -12.8, -8.9]}}, "H2": {"fastest_at_400_°C": "H2 → 2 H", "log10 of a ceiling on the calculated channels' forward rate per second at 200, 300 and 400 °C": {"ωB97M-V": [-39.8, -31.6, -25.8], "PBE0-D3(BJ)": [-38.0, -30.1, -24.5], "r²SCAN-D4": [-39.4, -31.3, -25.6], "ωB97M(2)": [-39.8, -31.6, -25.8], "CCSD(T)": [-40.2, -31.9, -26.1]}}}}, "simulated_growth": {"about": "Simulated every 25 °C. Growth is the metal's atoms a nm² in the last cycle, and counts from 0.15. It's unlimited, as in chemical vapour deposition, if it's over 30 or if a dose of the precursor by itself still deposits over a quarter as much after 200 to 1,900 s of it, on the shared steps, which lack any traps or routes that this cycle's add. That deposit may then still be changing, by tenfold or more. What one reactant deposits otherwise is named at about that share, and etching is a net loss of the metal. Such rates assume an endless supply of gas. Self-limited growth needn't be saturated, since the cycle may clear the residues that stop a reactant by itself. A window is where growth is self-limited, the metal's share of the deposit is within 9 at.% of the film's, the precursor doesn't go on depositing with its residues, and no foreign solid is named. One is named only if it's favoured at the end of every dose (in unlimited growth, of the precursor's), among the elements and the incomplete set of compounds, nearly all binary, that were calculated. The face also has to hold over one atom a nm² of each of its foreign elements, even if only in whole ligands, so a solid may be favoured within a window too. Of several, the one that gains most for each of its atoms is named, though another may be more stable. Wherever growth passed those tests as self-limited, up to five cycles were also run with the precursor's dose 100 times as long, and likewise with that of any co-reactant with Al or Zn. The precursor's part of a deposit is its metal, and that co-reactant's is all the rest. Unless that part was then under 4.5 atoms a nm², or under 7.5 times the usual growth, whole runs followed with the dose 10 and 100 times as long, and one that swings gives its mean. A rise from one length to the next is steep if each usual dose's length adds over 0.15 atoms a nm², and over a quarter of the usual growth. Growth doesn't count as self-limited where that part passes 45 atoms a nm² (80 for the precursor on a metal, with a co-reactant of Si or B, or with one of Al or Zn where the precursor alone deposits under 0.15) with or after a steep rise, even if it then levels off. Where the hundredfold dose gave under 45, but over 13.5 and over 22.5 times the usual growth, a dose 1,000 times as long was run too, which counts only if its own rise is steep. All those runs start from the clean face, which a longer dose can poison sooner, so a rise can be missed. The amounts are given up to 400 °C, and not for the further runs. All four functionals put every checked deposition from a halide, a carbonyl or RuO4 too far uphill, by about half of its enthalpy's mean size, so a lack of growth, or etching, may be false even where they agree.", "doubt": "Any metal from the precursor by itself grows at this compound face's rates, though it would soon cover the face, so such growth may be false. At 600 to 625 °C in rev-vdW-DF2 the deposit rises in step with the precursor's dose, though the precursor alone deposits almost nothing. That run has only the shared steps, and may crowd the precursor's own O, N or Si differently, so either result may be false. The precursor's carbon has no sink in the model's main runs, so any that stays shuts the face, and limits the growth by assumption. A lack of deposition by the precursor alone, or a window's upper end, is therefore no sign that it's stable. In the other limit, if its carbon can also become graphite with no barrier, which may be too easy, the precursor alone first goes on depositing at 225 °C in rev-vdW-DF2. Only bare C atoms and chains become graphite, so any other fragments can jam the face, and delay that by over 100 K. Growth counts as self-limited at 400 to 425 and 575 °C in rev-vdW-DF2, though it's unlimited at a lower temperature. Only thresholds tell the two apart, so it may still rise in step with the dose. Up to 400 °C the film is etched as NiCl2 in only some functionals (300 to 400 °C in RPBE), so that may be their error. At 300 °C that gas's vapour pressure is about 1e-2 Pa in rev-vdW-DF2, 1e-7 Pa in r²SCAN+rVV10, 1e-4 Pa in optB88-vdW and 1e8 Pa in RPBE. In rev-vdW-DF2 at 400 °C a dose converts or removes nearly all of the main solid in the one layer within reach, so with a deeper reach it might go on.", "rev-vdW-DF2": {"outcomes": {"50 °C": "no growth of Ni2Si", "75 to 125 °C": "self-limited growth", "150 to 175 °C": "self-limited growth, off the film's composition", "200 to 250 °C": "unlimited growth, with solid C favoured", "275 °C": "no growth of Ni2Si; the precursor by itself deposits more if its residues can form Ni3C (which is unstable to its elements at 300 °C, and so stands for an impure film)", "300 to 375 °C": "unlimited growth, with solid C favoured", "400 to 425 °C": "self-limited growth; a dose converts or removes nearly all of the main solid within reach, so the amounts may depend on that assumed depth", "450 to 500 °C": "unlimited growth, with solid C favoured; a dose converts or removes nearly all of the main solid within reach, so the amounts may depend on that assumed depth", "525 to 550 °C": "unlimited growth, with solid C favoured; a dose converts or removes nearly all of the main solid within reach, so the amounts may depend on that assumed depth; the precursor by itself deposits more if its residues can form Ni3C (which is unstable to its elements at 300 °C, and so stands for an impure film)", "575 °C": "self-limited growth; a dose converts or removes nearly all of the main solid within reach, so the amounts may depend on that assumed depth; the precursor by itself deposits more if its residues can form Ni3C (which is unstable to its elements at 300 °C, and so stands for an impure film)", "600 to 625 °C": "growth; a dose converts or removes nearly all of the main solid within reach, so the amounts may depend on that assumed depth; the deposit rises steeply with a longer dose of Ni(EtCp)2, to several layers", "650 °C": "unlimited growth, with solid C favoured; a dose converts or removes nearly all of the main solid within reach, so the amounts may depend on that assumed depth"}, "°C": [100, 150, 200, 250, 300, 350, 400], "Ni in a cycle": [0.17, 0.23, 0.32, 0.23, 0.36, 3.4, 22], "Si in a cycle": [0.088, 0.2, 0.23, 0.12, 0.18, 1.7, 11], "Ni from the precursor alone, with no sink for its carbon": [0, 0.02, 0.13, 0.64, 0.35, 1.6, 0.48], "Ni from the precursor alone, if its residues can form solids, and its carbon graphite, with no barrier": [0, 0.02, 0.13, 0.7, 0.17, 1.5, 8.3], "atoms a nm² in a cycle with longer doses of Ni(EtCp)2": {"175 °C": {"times as long": [1, 10, 100], "Ni": [0.26, 0.71, 5.1], "Si": [0.23, 0.59, 2.6]}, "400 °C": {"times as long": [1, 10, 100], "Ni": [22, 60, 110], "Si": [11, 30, 55]}}, "still_changing_in_the_last_cycle": "250 °C", "earlier_cycles_that_did_grow_where_the_last_doesn't,_if_ten_or_more": {"275 °C": 38}, "C left in broken ligands by its first dose": [17, 18, 16, 15, 14, 15, 17], "at_50_°C_where_the_cycles_give_no_growth": {"left_on_each_nm2": {"Ni(cyclo[C(CHCH3)CHCHCHCH])*": 1.8, "Cl*": 1.8, "SiCl*": 1.4, "SiCl2*": 1.0}, "most_limiting_step": "Ni* + cyclo[C(CHCH3)CHCHCHCH]* → Ni(cyclo[C(CHCH3)CHCHCHCH])*, in the dose and purge of H2. Its barrier on the bare face is 0.42 eV. Made ten times faster both ways, it raises the growth a few cycles later from 0.034 to 0.15, the most of 12 tried that pile up no residue. Over the last 20 of 200 more cycles the mean growth is 0.15 with that haste, and 0.035 without."}}, "r²SCAN+rVV10": {"outcomes": {"50 to 125 °C": "no growth of Ni2Si", "150 °C": "no growth of Ni2Si; a dose converts or removes nearly all of the main solid within reach, so the amounts may depend on that assumed depth", "175 to 300 °C": "no growth of Ni2Si", "325 to 350 °C": "no growth of Ni2Si; a dose converts or removes nearly all of the main solid within reach, so the amounts may depend on that assumed depth", "375 to 400 °C": "self-limited growth", "425 to 475 °C": "self-limited growth; a dose converts or removes nearly all of the main solid within reach, so the amounts may depend on that assumed depth", "500 to 650 °C": "self-limited growth"}, "°C": [100, 150, 200, 250, 300, 350, 400], "Ni in a cycle": [0.081, 0.14, 0.093, 0, 0.0087, 0.09, 0.32], "Si in a cycle": [0.041, 0.1, 0.092, 0, 0.0074, 0.065, 0.2], "Ni from the precursor alone, with no sink for its carbon": [0.0061, 0, 0, 0.021, 0, 0, 0], "Ni from the precursor alone, if its residues can form solids, and its carbon graphite, with no barrier": [0.0061, 0, 0, 0.024, 0, 0, 0], "still_changing_in_the_last_cycle": "200 to 225 °C", "C left in broken ligands by its first dose": [16, 16, 16, 16, 16, 18, 18], "at_350_°C_where_the_cycles_give_no_growth": {"left_on_each_nm2": {"Si*": 7.7, "cyclo[C(C)CHCHCHCH]*": 3.0}, "most_limiting_step": "CHCHCHC(C)CH* → CHCHCH* + CHCC*, in the dose and purge of SiHCl3. Its barrier on the bare face is 1.47 eV. Made ten times faster both ways, it raises the growth a few cycles later from 0.09 to 0.31, the most of 26 tried that pile up no residue. Over the last 20 of 200 more cycles the mean growth is 0.31 with that haste, and 0.09 without."}}, "optB88-vdW": {"outcomes": {"50 °C": "no growth of Ni2Si", "75 °C": "self-limited growth", "100 to 125 °C": "no growth of Ni2Si", "150 to 175 °C": "self-limited growth", "200 to 350 °C": "unlimited growth, with solid C favoured", "375 to 525 °C": "unlimited growth, with solid C favoured; a dose converts or removes nearly all of the main solid within reach, so the amounts may depend on that assumed depth", "550 to 625 °C": "unlimited growth, with solid C favoured; a dose converts or removes nearly all of the main solid within reach, so the amounts may depend on that assumed depth; the precursor by itself deposits more if its residues can form Ni3C (which is unstable to its elements at 300 °C, and so stands for an impure film)", "650 °C": "unlimited growth, with solid C favoured; the precursor by itself deposits more if its residues can form Ni3C (which is unstable to its elements at 300 °C, and so stands for an impure film)"}, "°C": [100, 150, 200, 250, 300, 350, 400], "Ni in a cycle": [0.12, 0.18, 0.35, 1.2, 0.5, 5.0, 51], "Si in a cycle": [0.059, 0.093, 0.17, 0.63, 0.25, 2.5, 26], "Ni from the precursor alone, with no sink for its carbon": [0, 0, 0.13, 1.1, 4.0, 2.6, 26], "Ni from the precursor alone, if its residues can form solids, and its carbon graphite, with no barrier": [0, 0, 0.13, 1.1, 4.2, 3.0, 38], "atoms a nm² in a cycle with longer doses of Ni(EtCp)2": {"175 °C": {"times as long": [1, 10, 100], "Ni": [0.23, 0.69, 5.4], "Si": [0.12, 0.35, 2.7]}}, "still_changing_in_the_last_cycle": "50 and 275 to 300 °C", "C left in broken ligands by its first dose": [18, 18, 18, 16, 14, 14, 12], "at_50_°C_where_the_cycles_give_no_growth": {"left_on_each_nm2": {"Cl*": 3.5, "NiCl2*": 1.7, "Ni(cyclo[C(CHCH3)CHCHCHCH])*": 1.5, "cyclo[C(CHCH2)CHCHCHCH]*": 0.67}, "most_limiting_step": "SiCl3* + Cl* → SiCl4*, in the dose and purge of SiHCl3. Its barrier on the bare face is 1.54 eV. Made ten times faster both ways, it raises the growth a few cycles later from 0.036 to 0.13, the most of 21 tried that pile up no residue. Over the last 20 of 200 more cycles the mean growth is 0.12 with that haste, and 0.018 without."}}, "RPBE": {"outcomes": {"50 to 275 °C": "no growth of Ni2Si", "300 to 650 °C": "etching; a dose converts or removes nearly all of the main solid within reach, so the amounts may depend on that assumed depth"}, "°C": [100, 150, 200, 250, 300, 350, 400], "Ni in a cycle": [0, 0, 0, 0, -1.1, -10, -10], "Si in a cycle": [0, 0, 0, 0, -5.0, -5.0], "Ni from the precursor alone, with no sink for its carbon": [0, 0, 0, 0, 0, 0, 0], "Ni from the precursor alone, if its residues can form solids, and its carbon graphite, with no barrier": [0, 0, 0, 0, 0, 0, 0], "C left in broken ligands by its first dose": [0, 0, 0, 0, 0, 0, 0], "at_275_°C_where_the_cycles_give_no_growth": {"left_on_each_nm2": {"Ni*": 3.2}}}, "rev-vdW-DF2, if every adsorbate crowds every other": {"50 to 75 °C": "no growth of Ni2Si", "100 to 225 °C": "self-limited growth", "250 °C": "growth; the deposit rises steeply with a longer dose of Ni(EtCp)2, to several layers", "275 to 300 °C": "unlimited growth, with solid C favoured", "325 to 475 °C": "unlimited growth, off the film's composition, with solid C favoured", "500 to 550 °C": "unlimited growth, with solid C favoured; a dose converts or removes nearly all of the main solid within reach, so the amounts may depend on that assumed depth", "575 °C": "unlimited growth, with solid C favoured; a dose converts or removes nearly all of the main solid within reach, so the amounts may depend on that assumed depth; the precursor by itself deposits more if its residues can form Ni3C (which is unstable to its elements at 300 °C, and so stands for an impure film)", "600 to 650 °C": "unlimited growth, with solid C favoured; the precursor by itself deposits more if its residues can form Ni3C (which is unstable to its elements at 300 °C, and so stands for an impure film)"}, "rev-vdW-DF2, if a metal atom can join or leave the film with one halogen, as at a kink": {"50 °C": "no growth of Ni2Si", "75 to 125 °C": "self-limited growth", "150 to 175 °C": "self-limited growth, off the film's composition", "200 to 250 °C": "unlimited growth, with solid C favoured", "275 °C": "no growth of Ni2Si; the precursor by itself deposits more if its residues can form Ni3C (which is unstable to its elements at 300 °C, and so stands for an impure film)", "300 to 375 °C": "unlimited growth, with solid C favoured", "400 to 425 °C": "self-limited growth; a dose converts or removes nearly all of the main solid within reach, so the amounts may depend on that assumed depth", "450 to 500 °C": "unlimited growth, with solid C favoured; a dose converts or removes nearly all of the main solid within reach, so the amounts may depend on that assumed depth", "525 to 550 °C": "unlimited growth, with solid C favoured; a dose converts or removes nearly all of the main solid within reach, so the amounts may depend on that assumed depth; the precursor by itself deposits more if its residues can form Ni3C (which is unstable to its elements at 300 °C, and so stands for an impure film)", "575 °C": "self-limited growth; a dose converts or removes nearly all of the main solid within reach, so the amounts may depend on that assumed depth; the precursor by itself deposits more if its residues can form Ni3C (which is unstable to its elements at 300 °C, and so stands for an impure film)", "600 to 625 °C": "growth; a dose converts or removes nearly all of the main solid within reach, so the amounts may depend on that assumed depth; the deposit rises steeply with a longer dose of Ni(EtCp)2, to several layers", "650 °C": "unlimited growth, with solid C favoured; a dose converts or removes nearly all of the main solid within reach, so the amounts may depend on that assumed depth"}}, "one_simulated_cycle": {"about": "Cycle 100 of rev-vdW-DF2's simulation at 125 °C, on each nm². Only the largest amounts are given.", "doses": [{"dose": "Ni(EtCp)2", "gases_given_off_less_taken_up": {"H2(g)": 0.42, "Ni(EtCp)2(g)": -0.21, "cyclo[C(CHCH3)CHCHCHCH](g)": 0.0094}, "left_after_its_purge": {"SiCl*": 6.8, "cyclo[C(CHCH2)CHCHCHCH]*": 2.5, "Si*": 0.24, "SiCl2*": 0.19, "Cl*": 0.082, "SiCl3*": 0.059}, "change_in_solids": {"Ni2Si(s)": 0.18, "NiSi(s)": -0.12}}, {"dose": "SiHCl3", "gases_given_off_less_taken_up": {"SiHCl3(g)": -0.44, "H2(g)": 0.32, "SiCl4(g)": 0.22, "cyclo[C(CHCH3)CHCHCHCH](g)": 0.026, "SiCl2(g)": 0.018, "cyclo[C(CCH2)CHCHCHCH](g)": 0.011}, "left_after_its_purge": {"SiCl*": 6.6, "cyclo[C(CHCH2)CHCHCHCH]*": 2.3, "SiCl3*": 0.29, "cyclo[C(CCH2)CHCHCHCH]*": 0.22, "SiCl2*": 0.18, "Cl*": 0.051}, "change_in_solids": {"NiSi(s)": 0.85, "Ni2Si(s)": -0.5, "Ni3Si2(s)": 0.05}}, {"dose": "H2", "gases_given_off_less_taken_up": {"H2(g)": -0.78, "EtCpH(g)": 0.37, "HCl(g)": 0.14, "SiHCl3(g)": 0.083, "cyclo[C(CHCH3)CHCHCHCH](g)": 0.01}, "left_after_its_purge": {"SiCl*": 6.9, "cyclo[C(CHCH2)CHCHCHCH]*": 2.1, "Si*": 0.24, "SiCl2*": 0.17, "Cl*": 0.071, "SiCl3*": 0.051}, "change_in_solids": {"NiSi(s)": -0.72, "Ni2Si(s)": 0.41, "Ni3Si2(s)": -0.034}}]}, "simulated_window_up_to_400_°C": {"rev-vdW-DF2": "75 to 125 and 400 °C", "r²SCAN+rVV10": "375 to 400 °C", "optB88-vdW": "75 and 150 to 175 °C", "RPBE": "none", "agreement": "The functionals disagree on whether there is one.", "rev-vdW-DF2, if every adsorbate crowds every other": "100 to 225 °C", "rev-vdW-DF2, if a metal atom can join or leave the film with one halogen, as at a kink": "75 to 125 and 400 °C", "what the precursor's own deposition leaves of each window if its carbon can also become graphite with no barrier": {"rev-vdW-DF2": "75 to 125 °C", "r²SCAN+rVV10": "375 to 400 °C", "optB88-vdW": "75 and 150 to 175 °C"}, "caveat": "Within rev-vdW-DF2's window, a long dose of the precursor by itself favours solid C. It might go on decomposing on that solid, which the model can't show, so a real window may end far lower.", "solids_within_a_cycle": "At 125 °C rev-vdW-DF2 favours solid C after Ni(EtCp)2, by 1.07 eV an atom; and C after SiHCl3, by 1.06 eV an atom. The model keeps such atoms on top, for another dose to remove, so a real film may be less pure, or that solid.", "self-limited growth, without the window's other conditions": {"rev-vdW-DF2": "75 to 175 and 400 °C", "r²SCAN+rVV10": "375 to 400 °C", "optB88-vdW": "75 and 150 to 175 °C", "RPBE": "none"}}}